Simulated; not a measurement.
{"formula": "RhAg2Ga8", "space_group": "C2/m", "property": "Bader charges", "method": {"name": "r²SCAN, with Bader's analysis of the density", "program": "our DFT code", "known_error": "In our tests on over 100 crystals, our DFT code's and VASP's mean charges of an element differed by 0.01 e in the median, and by about 0.3 e at most, in perchlorates, where our DFT code's match a calculation with all the electrons."}, "notes": ["Sites are numbered by element in the order of the structure's list, and are given only where an element's atoms differ by 0.05 e or more.", "A Bader charge is not an oxidation state: in a salt it's usually smaller, and in an alloy it also counts how the atoms share the space.", "Our own script averages the atoms' charges, and gives any maximum of the density on a bond between two like atoms of a non-metal or metalloid to those atoms.", "Electrons between the atoms, as in an electride, count as an atom's unless the density has a maximum there."], "values": {"mean_charges_e": {"Rh": -0.98, "Ag": -0.24, "Ga": 0.18}, "charges_of_unlike_sites_e": {"Ga1": 0.28, "Ga2": 0.11, "Ga3": 0.03, "Ga4": 0.32}, "mean_basin_volumes_Å3": {"Rh": 19.5, "Ag": 19.6, "Ga": 16.8}}, "structure": {"cell": {"a": 17.276, "b": 4.204, "c": 5.346, "beta": 95.87}, "sites": [["Rh", "2a", 0, 0, 0], ["Ag", "4i", 0.3128, 0, 0.441], ["Ga", "4i", 0.1111, 0, 0.3309], ["Ga", "4i", 0.129, 0, 0.8217], ["Ga", "4i", 0.2911, 0, 0.9186], ["Ga", "4i", 0.4914, 0, 0.2619]], "relaxed_in": "r²SCAN", "starting_structure": "a calculated one from the Alexandria database"}, "ground_state": {"method": "r²SCAN", "program": "our DFT code", "energy_above_hull_meV_per_atom": 67, "magnetic_order": "none"}, "run_times": {"this_property": ["Our DFT code, r²SCAN single point with Bader charges (11 atoms, 480 k-points): 24 s on 16 vCPUs (AMD EPYC)."]}}